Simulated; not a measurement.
{"formula": "Cu3Zn5", "space_group": "Cmmm", "property": "optical response and colour of a metal", "method": {"name": "r²SCAN", "program": "dft", "known_error": "In our tests on 21 metals, its reflectance near 633 nm missed the measured one by 4 percentage points in the median, but by 19 to 28 in copper, TiN and AuAl₂, and in an earlier test by 38 in VN."}, "notes": ["The spectrum is that of independent particles, without local fields or spin–orbit coupling. The free electrons' damping isn't calculated, but taken as 0.1 eV. The transitions between bands are smeared by 0.1 eV, and their lifetimes, which would smooth peaks and dips, are left out.", "A reflectance is a flat surface's at normal incidence, and the colour is that of its mirror reflection in daylight. They and ε are means over polarisations. The film is free-standing and has that mean ε, and the sunlight is AM1.5G. The sphere is far smaller than the wavelength, and a value for a range is a mean over photon energy. The dip is the lowest clear local minimum from 390 to 750 nm, and its place is only rough.", "r²SCAN puts the filled d bands of Cu too high, so any transitions from them begin too low, in a true metal by some tenths of an eV.", "The lowest plasmon is taken as the first energy at which ε₁ rises through zero with an ε₂ under 2, or under 5 if that zero is sharp. The strongest peak of energy loss can lie far higher. Over 8 eV ε₁ often grazes zero, so the plasmon can be many eV wide, and another zero could have counted. Its energy hasn't been tested against measurement."], "structure": {"cell": {"a": 5.89, "b": 8.331, "c": 4.164}, "sites": [["Cu", "2a", 0, 0, 0], ["Cu", "4j", 0, 0.2534, 0.5], ["Zn", "2b", 0.5, 0, 0], ["Zn", "4e", 0.25, 0.25, 0], ["Zn", "4h", 0.2393, 0, 0.5]], "relaxed_in": "r²SCAN", "starting_structure": "a calculated one from the Alexandria database"}, "values": {"unscreened_plasma_energy_of_free_electrons_eV": 9.28, "least_unscreened_plasma_energy_over_polarisations_eV": 9.21, "polarisation_of_plasmon_and_onset": "none, as they are those of the mean ε", "lowest_plasmon_eV": 13.14, "interband_onset_eV": null, "reflectance_percent": {"450 nm": 59, "550 nm": 52, "633 nm": 40, "650 nm": 56}, "permittivity_at_633_nm": {"ε1": -1.3, "ε2": 6.1}, "dip_in_reflectance": {"wavelength_nm": 620, "reflectance_percent": 37}, "interband_ε2": {"0.5 eV": 17, "0.75 eV": 3.7, "1 eV": 1.5, "1.25 eV": 0.89, "1.5 eV": 0.69, "2 eV": 6.9, "3 eV": 16, "5 eV": 4.9}, "plasmonic_quality_−ε1/ε2_at_633_nm": 0.21, "colour_CIELAB": {"L*": 76, "a*": -5, "b*": -9, "C*": 10}, "sunlight_absorbed_by_an_opaque_piece_percent": 23, "daylight_through_a_10_nm_film_percent": 29, "width_of_hyperbolic_range_eV": 0.0, "absorption_of_a_small_sphere_in_water_um2_per_um3": {"400 to 700 nm": 18, "700 to 1350 nm": 1.1}, "mean_interband_ε2_from_800_to_2500_nm": 3.1}, "ground_state": {"method": "r²SCAN", "program": "dft", "energy_above_hull_meV_per_atom": 43, "magnetic_order": "none"}, "notes_on_the_results": {"notes": ["The free electrons' plasma energy is 9.28 eV (9.3 along a, 9.2 along b and 9.3 along c). The mean ε₁ first rises through zero at 1.99 eV, but with an ε₂ of 7.5 that is too damped to count as a plasmon. The lowest zero that is sharp, or has little loss, is the plasmon at 13.14 eV.", "Up to 8 eV, the mean ε₂ of the transitions between bands has a local peak of 19 at 2.5 eV. It is already over 1 at 0.3 eV, the lowest energy that is looked at, so no onset is given. But it falls under 1 higher up. Counting only energies below 5 eV, it stays there longest from 1.19 eV, and that stretch ends at 1.77 eV. A clear window, in which it stays under 1 just above the plasmon, is looked for only where the plasmon lies under 5 eV.", "At 633 nm, depending on the polarisation, it reflects 38% along a, 41% along b and 40% along c, a contrast of 4 points by the unrounded values.", "Between 0.5 and 5 eV, a small sphere of it in water absorbs with its most prominent peak at 1.91 eV, where its cross-section for each volume is 47 μm² per μm³ and ε is −4.0 + 3.6i for the polarisation that absorbs most. By 5 eV that cross-section has risen further, to 105. The sphere's plasmon needs ε₁ near −3.5 and a small ε₂.", "From 2.20 eV to 2.31 eV, ε₁ is negative for one polarisation and positive for another. But to count as hyperbolic it has to be larger in size than ε₂ in both, and no such range is 0.05 eV wide. Within that stretch it comes nearest at 2.26 eV, where ε is 0.66 + 18i along a, 1.2 + 18i along b and −0.99 + 18i along c."]}, "run_times": {"this_property": ["r²SCAN single point with independent-particle optics (8 atoms, 648 k-points, 324-point k-mesh for the optics, 93 bands, k·p interpolation between the k-points): 77 s on 4 vCPUs (Intel Xeon)."]}}